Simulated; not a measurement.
{"material": "amorphous Sr₀.₇Ga₀.₃O₁.₁₅ on GaN", "family": "amorphous insulators on GaN and silicon carbide", "design": {"channel": "GaN", "host": "Sr", "guest": "Ga", "share": 0.3, "nitrogen": 0}, "what": "one periodic stack of amorphous Sr₀.₇Ga₀.₃O₁.₁₅ and GaN(0001), with two interfaces", "formula": "Ga136Sr37H18N120O70", "method": "Quenched from the melt with the learned potential PET-MAD, and partly relaxed in r²SCAN with the channel's inner planes held. The barriers use this stack's line-up, HSE06 edges for the channel, and dielectric-dependent PBE0 edges for the vibrating glass. The channel is two mirrored halves, whose backs are capped with hydrogen and face each other across a gap.", "check_against_measurements": {"summary": "Barriers for holes were compared with 18 photoemission values from three groups, mostly of simple oxides on GaN. A change of insulator within one group's values was 0.63 eV off, against 1.03 eV for predicting no change, but among the metal oxides alone it was hardly better than predicting no change. Barriers for electrons failed the same check (1.6 eV off, no better than no change), and oxynitrides, the interface's own dipole and the other properties are unchecked.", "properties": {"barrier for holes": {"bar": "missed, with an error in a change of 0.63 eV, where 0.5 was allowed and predicting no change gives 1.03", "least_change_taken_as_resolved": "0.65 eV"}}, "failed": {"barrier for electrons": "an error in a change of 1.63 eV, against a bar of 0.50 and 1.60 for predicting no change"}}, "known_limit": "Against 12 measured cases on GaN and SiC, ten of this method's conduction edges were within about 0.8 eV, as often high as low. MgO's was about 3 eV too low, and that of an oxide of Al and Ti 1.5 eV too high. So a change in the barrier for electrons between insulators was no better than predicting none.", "caveats": ["By our own rule, a cell is partly crystallised if its cations' strongest Bragg peak is over half a perfect crystal's. Glassy ones have 0.15 to 0.4 of it, and some lie between.", "The hybrid's gaps of these glasses can miss those of real films by about 2 eV either way. Silica's is 9.9 eV against a measured 8.9 (Afanas'ev and Stesmans, 2000), and MgO's barriers on GaN are 2.3 eV for holes and 0.1 for electrons, against a measured 1.2 and 2.8 (Supardan and colleagues, 2019)."], "quench_ps": 13.8, "partly_crystallised": false, "strongest_bragg_peak_of_the_cations": 0.244, "barriers_ev": {"electrons": 1.806, "holes": 0.037}, "r2scan_gap_at_one_k_point_ev": 1.395, "largest_force_left_ev_angstrom": 0.109, "structure_from_learned_potential": {"lattice_angstrom": [[9.567, 5.524, 0.0], [-9.567, 5.524, 0.0], [0.0, 0.0, 52.021]], "sites_fractional": [["Ga", 0.9975, 0.4919, 0.5405], ["Ga", 0.1629, 0.8206, 0.5419], ["Ga", 0.0017, 0.0073, 0.5411], ["Ga", 0.1681, 0.3365, 0.5442], ["Ga", 0.3451, 0.6739, 0.5404], ["Ga", 0.3313, 0.1596, 0.5427], ["Ga", 0.4988, 0.4934, 0.531], ["Ga", 0.6726, 0.8351, 0.5414], ["Ga", 0.5086, 0.0088, 0.5351], ["Ga", 0.6668, 0.3519, 0.5399], ["Ga", 0.8349, 0.6673, 0.533], ["Ga", 0.8151, 0.1586, 0.5395], ["N", 0.1693, 0.659, 0.5279], ["N", 0.33, 0.9914, 0.5282], ["N", 0.1709, 0.1708, 0.5291], ["N", 0.3347, 0.5019, 0.5273], ["N", 0.5109, 0.8413, 0.5269], ["N", 0.4915, 0.324, 0.5256], ["N", 0.6659, 0.6659, 0.5262], ["N", 0.833, 0.9992, 0.5273], ["N", 0.6637, 0.1828, 0.5256], ["N", 0.8388, 0.5037, 0.5256], ["N", 0.0023, 0.8373, 0.5279], ["N", 0.9947, 0.323, 0.5285], ["Ga", 0.1666, 0.6655, 0.4903], ["Ga", 0.3317, 0.999, 0.4899], ["Ga", 0.1679, 0.1685, 0.491], ["Ga", 0.3298, 0.4994, 0.4892], ["Ga", 0.5012, 0.8334, 0.4892], ["Ga", 0.4987, 0.3289, 0.4884], ["Ga", 0.6671, 0.6687, 0.4878], ["Ga", 0.8339, 0.0002, 0.4899], ["Ga", 0.6676, 0.1693, 0.4886], ["Ga", 0.8345, 0.4986, 0.4884], ["Ga", 0.0029, 0.8366, 0.4894], ["Ga", 0.9998, 0.3315, 0.4907], ["N", 0.0, 0.5, 0.4771], ["N", 0.1667, 0.8333, 0.4771], ["N", 0.0, 0.0, 0.4771], ["N", 0.1667, 0.3333, 0.4771], ["N", 0.3333, 0.6667, 0.4771], ["N", 0.3333, 0.1667, 0.4771], ["N", 0.5, 0.5, 0.4771], ["N", 0.6667, 0.8333, 0.4771], ["N", 0.5, 0.0, 0.4771], ["N", 0.6667, 0.3333, 0.4771], ["N", 0.8333, 0.6667, 0.4771], ["N", 0.8333, 0.1667, 0.4771], ["Ga", 0.0, 0.5, 0.4395], ["Ga", 0.1667, 0.8333, 0.4395], ["Ga", 0.0, 0.0, 0.4395], ["Ga", 0.1667, 0.3333, 0.4395], ["Ga", 0.3333, 0.6667, 0.4395], ["Ga", 0.3333, 0.1667, 0.4395], ["Ga", 0.5, 0.5, 0.4395], ["Ga", 0.6667, 0.8333, 0.4395], ["Ga", 0.5, 0.0, 0.4395], ["Ga", 0.6667, 0.3333, 0.4395], ["Ga", 0.8333, 0.6667, 0.4395], ["Ga", 0.8333, 0.1667, 0.4395], ["N", 0.1667, 0.6667, 0.4272], ["N", 0.3333, 1.0, 0.4272], ["N", 0.1667, 0.1667, 0.4272], ["N", 0.3333, 0.5, 0.4272], ["N", 0.5, 0.8333, 0.4272], ["N", 0.5, 0.3333, 0.4272], ["N", 0.6667, 0.6667, 0.4272], ["N", 0.8333, 1.0, 0.4272], ["N", 0.6667, 0.1667, 0.4272], ["N", 0.8333, 0.5, 0.4272], ["N", 0.0, 0.8333, 0.4272], ["N", 1.0, 0.3333, 0.4272], ["Ga", 0.1667, 0.6667, 0.3896], ["Ga", 0.3333, 1.0, 0.3896], ["Ga", 0.1667, 0.1667, 0.3896], ["Ga", 0.3333, 0.5, 0.3896], ["Ga", 0.5, 0.8333, 0.3896], ["Ga", 0.5, 0.3333, 0.3896], ["Ga", 0.6667, 0.6667, 0.3896], ["Ga", 0.8333, 1.0, 0.3896], ["Ga", 0.6667, 0.1667, 0.3896], ["Ga", 0.8333, 0.5, 0.3896], ["Ga", 0.0, 0.8333, 0.3896], ["Ga", 1.0, 0.3333, 0.3896], ["N", 0.0, 0.5, 0.3773], ["N", 0.1667, 0.8333, 0.3773], ["N", 0.0, 0.0, 0.3773], ["N", 0.1667, 0.3333, 0.3773], ["N", 0.3333, 0.6667, 0.3773], ["N", 0.3333, 0.1667, 0.3773], ["N", 0.5, 0.5, 0.3773], ["N", 0.6667, 0.8333, 0.3773], ["N", 0.5, 0.0, 0.3773], ["N", 0.6667, 0.3333, 0.3773], ["N", 0.8333, 0.6667, 0.3773], ["N", 0.8333, 0.1667, 0.3773], ["Ga", 0.0, 0.5, 0.3396], ["Ga", 0.1667, 0.8333, 0.3396], ["Ga", 0.0, 0.0, 0.3396], ["Ga", 0.1667, 0.3333, 0.3396], ["Ga", 0.3333, 0.6667, 0.3396], ["Ga", 0.3333, 0.1667, 0.3396], ["Ga", 0.5, 0.5, 0.3396], ["Ga", 0.6667, 0.8333, 0.3396], ["Ga", 0.5, 0.0, 0.3396], ["Ga", 0.6667, 0.3333, 0.3396], ["Ga", 0.8333, 0.6667, 0.3396], ["Ga", 0.8333, 0.1667, 0.3396], ["N", 0.1667, 0.6667, 0.3273], ["N", 0.3333, 1.0, 0.3273], ["N", 0.1667, 0.1667, 0.3273], ["N", 0.3333, 0.5, 0.3273], ["N", 0.5, 0.8333, 0.3273], ["N", 0.5, 0.3333, 0.3273], ["N", 0.6667, 0.6667, 0.3273], ["N", 0.8333, 1.0, 0.3273], ["N", 0.6667, 0.1667, 0.3273], ["N", 0.8333, 0.5, 0.3273], ["N", 0.0, 0.8333, 0.3273], ["N", 1.0, 0.3333, 0.3273], ["H", 0.3333, 1.0, 0.3077], ["H", 0.1667, 0.1667, 0.3077], ["H", 0.3333, 0.5, 0.3077], ["H", 0.5, 0.8333, 0.3077], ["H", 0.6667, 0.6667, 0.3077], ["H", 0.6667, 0.1667, 0.3077], ["H", 0.8333, 0.5, 0.3077], ["H", 0.0, 0.8333, 0.3077], ["H", 1.0, 0.3333, 0.3077], ["Ga", 0.998, 0.502, 0.9991], ["Ga", 0.1672, 0.831, 0.998], ["Ga", 0.0009, 0.0031, 0.998], ["Ga", 0.166, 0.3343, 0.007], ["Ga", 0.3296, 0.6655, 0.9995], ["Ga", 0.3326, 0.168, 0.9996], ["Ga", 0.5017, 0.5019, 0.9992], ["Ga", 0.6726, 0.8344, 0.0018], ["Ga", 0.5014, 0.997, 0.9964], ["Ga", 0.6613, 0.3317, 0.9992], ["Ga", 0.8324, 0.6679, 0.0076], ["Ga", 0.8353, 0.1665, 0.0009], ["N", 0.1645, 0.6662, 0.0126], ["N", 0.3334, 0.9997, 0.0107], ["N", 0.1655, 0.166, 0.0126], ["N", 0.3351, 0.5012, 0.0124], ["N", 0.5003, 0.8308, 0.0115], ["N", 0.4976, 0.3339, 0.0125], ["N", 0.664, 0.6637, 0.014], ["N", 0.8379, 0.0018, 0.0136], ["N", 0.6659, 0.1668, 0.0113], ["N", 0.83, 0.4978, 0.0124], ["N", 0.0021, 0.8364, 0.0114], ["N", 0.0002, 0.338, 0.0128], ["Ga", 0.1665, 0.6669, 0.0497], ["Ga", 0.3343, 0.9998, 0.0488], ["Ga", 0.1667, 0.1647, 0.0506], ["Ga", 0.3357, 0.5024, 0.0505], ["Ga", 0.4998, 0.8339, 0.0493], ["Ga", 0.4999, 0.3334, 0.0497], ["Ga", 0.6645, 0.6662, 0.0513], ["Ga", 0.8345, 0.0004, 0.0503], ["Ga", 0.6654, 0.1658, 0.0491], ["Ga", 0.8327, 0.4973, 0.0506], ["Ga", 0.0031, 0.8363, 0.0502], ["Ga", 0.9983, 0.3339, 0.0508], ["N", 0.0, 0.5, 0.0622], ["N", 0.1667, 0.8333, 0.0622], ["N", 0.0, 0.0, 0.0622], ["N", 0.1667, 0.3333, 0.0622], ["N", 0.3333, 0.6667, 0.0622], ["N", 0.3333, 0.1667, 0.0622], ["N", 0.5, 0.5, 0.0622], ["N", 0.6667, 0.8333, 0.0622], ["N", 0.5, 0.0, 0.0622], ["N", 0.6667, 0.3333, 0.0622], ["N", 0.8333, 0.6667, 0.0622], ["N", 0.8333, 0.1667, 0.0622], ["Ga", 0.0, 0.5, 0.0998], ["Ga", 0.1667, 0.8333, 0.0998], ["Ga", 0.0, 0.0, 0.0998], ["Ga", 0.1667, 0.3333, 0.0998], ["Ga", 0.3333, 0.6667, 0.0998], ["Ga", 0.3333, 0.1667, 0.0998], ["Ga", 0.5, 0.5, 0.0998], ["Ga", 0.6667, 0.8333, 0.0998], ["Ga", 0.5, 0.0, 0.0998], ["Ga", 0.6667, 0.3333, 0.0998], ["Ga", 0.8333, 0.6667, 0.0998], ["Ga", 0.8333, 0.1667, 0.0998], ["N", 0.1667, 0.6667, 0.1122], ["N", 0.3333, 1.0, 0.1122], ["N", 0.1667, 0.1667, 0.1122], ["N", 0.3333, 0.5, 0.1122], ["N", 0.5, 0.8333, 0.1122], ["N", 0.5, 0.3333, 0.1122], ["N", 0.6667, 0.6667, 0.1122], ["N", 0.8333, 1.0, 0.1122], ["N", 0.6667, 0.1667, 0.1122], ["N", 0.8333, 0.5, 0.1122], ["N", 0.0, 0.8333, 0.1122], ["N", 1.0, 0.3333, 0.1122], ["Ga", 0.1667, 0.6667, 0.1498], ["Ga", 0.3333, 1.0, 0.1498], ["Ga", 0.1667, 0.1667, 0.1498], ["Ga", 0.3333, 0.5, 0.1498], ["Ga", 0.5, 0.8333, 0.1498], ["Ga", 0.5, 0.3333, 0.1498], ["Ga", 0.6667, 0.6667, 0.1498], ["Ga", 0.8333, 1.0, 0.1498], ["Ga", 0.6667, 0.1667, 0.1498], ["Ga", 0.8333, 0.5, 0.1498], ["Ga", 0.0, 0.8333, 0.1498], ["Ga", 1.0, 0.3333, 0.1498], ["N", 0.0, 0.5, 0.1621], ["N", 0.1667, 0.8333, 0.1621], ["N", 0.0, 0.0, 0.1621], ["N", 0.1667, 0.3333, 0.1621], ["N", 0.3333, 0.6667, 0.1621], ["N", 0.3333, 0.1667, 0.1621], ["N", 0.5, 0.5, 0.1621], ["N", 0.6667, 0.8333, 0.1621], ["N", 0.5, 0.0, 0.1621], ["N", 0.6667, 0.3333, 0.1621], ["N", 0.8333, 0.6667, 0.1621], ["N", 0.8333, 0.1667, 0.1621], ["Ga", 0.0, 0.5, 0.1997], ["Ga", 0.1667, 0.8333, 0.1997], ["Ga", 0.0, 0.0, 0.1997], ["Ga", 0.1667, 0.3333, 0.1997], ["Ga", 0.3333, 0.6667, 0.1997], ["Ga", 0.3333, 0.1667, 0.1997], ["Ga", 0.5, 0.5, 0.1997], ["Ga", 0.6667, 0.8333, 0.1997], ["Ga", 0.5, 0.0, 0.1997], ["Ga", 0.6667, 0.3333, 0.1997], ["Ga", 0.8333, 0.6667, 0.1997], ["Ga", 0.8333, 0.1667, 0.1997], ["N", 0.1667, 0.6667, 0.212], ["N", 0.3333, 1.0, 0.212], ["N", 0.1667, 0.1667, 0.212], ["N", 0.3333, 0.5, 0.212], ["N", 0.5, 0.8333, 0.212], ["N", 0.5, 0.3333, 0.212], ["N", 0.6667, 0.6667, 0.212], ["N", 0.8333, 1.0, 0.212], ["N", 0.6667, 0.1667, 0.212], ["N", 0.8333, 0.5, 0.212], ["N", 0.0, 0.8333, 0.212], ["N", 1.0, 0.3333, 0.212], ["H", 0.3333, 1.0, 0.2316], ["H", 0.1667, 0.1667, 0.2316], ["H", 0.3333, 0.5, 0.2316], ["H", 0.5, 0.8333, 0.2316], ["H", 0.6667, 0.6667, 0.2316], ["H", 0.6667, 0.1667, 0.2316], ["H", 0.8333, 0.5, 0.2316], ["H", 0.0, 0.8333, 0.2316], ["H", 1.0, 0.3333, 0.2316], ["O", 0.9574, 0.4588, 0.5744], ["O", 0.3757, 0.9077, 0.6294], ["Sr", 0.3147, 0.9051, 0.8748], ["O", 0.1456, 0.5444, 0.7324], ["O", 0.8636, 0.1634, 0.9669], ["O", 0.4504, 0.306, 0.9175], ["Ga", 0.7895, 0.4648, 0.7979], ["O", 0.8098, 0.371, 0.7686], ["O", 0.6482, 0.3433, 0.964], ["Sr", 0.6796, 0.3935, 0.6627], ["Ga", 0.449, 0.7141, 0.8602], ["O", 0.8718, 0.6773, 0.8976], ["Sr", 0.8867, 0.864, 0.7768], ["O", 0.6405, 0.1801, 0.6805], ["O", 0.3537, 0.4775, 0.6973], ["Ga", 0.5525, 0.9032, 0.7653], ["Ga", 0.8515, 0.9047, 0.5966], ["Sr", 0.7464, 0.7719, 0.6528], ["Ga", 0.1534, 0.6477, 0.9507], ["Sr", 0.5028, 0.7382, 0.7035], ["Sr", 0.7306, 0.9987, 0.8788], ["Sr", 0.5569, 0.2552, 0.6026], ["O", 0.9737, 0.2591, 0.6949], ["O", 0.7862, 0.329, 0.6244], ["Sr", 0.9756, 0.5996, 0.7523], ["O", 0.6553, 0.4382, 0.5698], ["O", 0.0042, 0.0199, 0.5764], ["O", 0.3396, 0.7784, 0.6804], ["Sr", 0.3674, 0.4414, 0.6519], ["Sr", 0.1379, 0.8171, 0.8139], ["O", 0.442, 0.731, 0.8968], ["Sr", 0.8388, 0.1533, 0.7766], ["O", 0.185, 0.3807, 0.5782], ["O", 0.3642, 0.0122, 0.8338], ["O", 0.7163, 0.9142, 0.6839], ["O", 0.6386, 0.0642, 0.7446], ["Sr", 0.8251, 0.5728, 0.9376], ["O", 0.5166, 0.5137, 0.964], ["Ga", 0.845, 0.2671, 0.8324], ["Ga", 0.0028, 0.8503, 0.8846], ["O", 0.0679, 0.773, 0.8591], ["O", 0.8058, 0.002, 0.6201], ["O", 0.5637, 0.4512, 0.6253], ["Ga", 0.2634, 0.6053, 0.7609], ["O", 0.3513, 0.138, 0.5766], ["Sr", 0.8487, 0.5569, 0.6002], ["O", 0.2886, 0.4574, 0.7727], ["O", 0.8894, 0.909, 0.8679], ["O", 0.1583, 0.9917, 0.9019], ["Sr", 0.1628, 0.3347, 0.7264], ["Sr", 0.0457, 0.1114, 0.842], ["O", 0.8582, 0.4431, 0.8298], ["Ga", 0.5867, 0.2859, 0.8964], ["Sr", 0.1037, 0.5489, 0.6862], ["Sr", 0.5045, 0.5653, 0.5925], ["Sr", 0.7643, 0.6524, 0.8524], ["O", 0.4477, 0.9518, 0.7867], ["Ga", 0.4906, 0.3477, 0.9514], ["O", 0.1596, 0.8105, 0.9629], ["Ga", 0.5064, 0.9895, 0.8203], ["O", 0.2486, 0.6005, 0.8616], ["O", 0.7637, 0.3797, 0.9106], ["Ga", 0.3539, 0.7428, 0.6461], ["Sr", 0.1641, 0.1896, 0.9268], ["O", 0.2792, 0.304, 0.8333], ["Ga", 0.2547, 0.5777, 0.8985], ["Sr", 0.3909, 0.4127, 0.8745], ["Sr", 0.919, 0.2472, 0.5971], ["Sr", 0.5507, 0.5546, 0.7654], ["Sr", 0.7078, 0.1815, 0.9374], ["O", 0.8999, 0.7906, 0.614], ["O", 0.5377, 0.6242, 0.8512], ["O", 0.9236, 0.8036, 0.6847], ["Sr", 0.4071, 0.0297, 0.6754], ["O", 0.0143, 0.0221, 0.9627], ["O", 0.5163, 0.0952, 0.9014], ["O", 0.1526, 0.6455, 0.9152], ["O", 0.5218, 0.8916, 0.8482], ["Sr", 0.1959, 0.2095, 0.785], ["O", 0.2238, 0.4065, 0.9065], ["Ga", 0.4681, 0.3983, 0.7033], ["O", 0.5911, 0.382, 0.8677], ["O", 0.6717, 0.1586, 0.8162], ["Sr", 0.9045, 0.9728, 0.7115], ["O", 0.7178, 0.8268, 0.9684], ["O", 0.5969, 0.4013, 0.7941], ["O", 0.6931, 0.7979, 0.5755], ["O", 0.1713, 0.6431, 0.7862], ["O", 0.8832, 0.6566, 0.7945], ["O", 0.4914, 0.7008, 0.6333], ["O", 0.3039, 0.6424, 0.9647], ["O", 0.4687, 0.3464, 0.7369], ["Sr", 0.799, 0.1275, 0.6604], ["Sr", 0.9476, 0.5086, 0.8776], ["Sr", 0.5631, 0.9064, 0.6009], ["O", 0.715, 0.0969, 0.5703], ["Sr", 0.5233, 0.773, 0.9409], ["O", 0.3985, 0.7039, 0.574], ["O", 0.634, 0.5617, 0.6901], ["O", 0.9857, 0.2572, 0.8132], ["O", 0.4199, 0.2702, 0.6766], ["O", 0.4468, 0.7301, 0.7497], ["Sr", 0.4795, 0.2608, 0.8303], ["Ga", 0.8177, 0.6507, 0.7049], ["Ga", 0.8416, 0.9966, 0.9532], ["O", 0.3298, 0.1914, 0.9645], ["Sr", 0.1987, 0.4793, 0.8177], ["O", 0.873, 0.5157, 0.7036], ["O", 0.9843, 0.5141, 0.9643], ["O", 0.8823, 0.2326, 0.8646], ["O", 0.1281, 0.7747, 0.5757], ["Sr", 0.7863, 0.2662, 0.7169], ["O", 0.5066, 0.9848, 0.9618], ["O", 0.0748, 0.9933, 0.8054], ["Sr", 0.1827, 0.5961, 0.5951], ["O", 0.6938, 0.894, 0.7819], ["Sr", 0.5521, 0.2071, 0.7646], ["Sr", 0.1632, 0.9529, 0.6023], ["Sr", 0.3277, 0.0068, 0.9364], ["O", 0.0147, 0.1155, 0.7521], ["O", 0.7569, 0.9894, 0.9234], ["O", 0.1968, 0.565, 0.6411], ["O", 0.8144, 0.7151, 0.7378]]}, "structure_after_r2scan": {"lattice_angstrom": [[9.567, 5.524, 0.0], [-9.567, 5.524, 0.0], [0.0, 0.0, 52.021]], "sites_fractional": [["Ga", 0.9918, 0.4912, 0.5402], ["Ga", 0.1616, 0.8216, 0.5418], ["Ga", 0.9992, 0.0083, 0.5412], ["Ga", 0.171, 0.3399, 0.5447], ["Ga", 0.3435, 0.6753, 0.5398], ["Ga", 0.3266, 0.1552, 0.5418], ["Ga", 0.5121, 0.4901, 0.5364], ["Ga", 0.6685, 0.8334, 0.5409], ["Ga", 0.5194, 0.0124, 0.539], ["Ga", 0.6617, 0.3507, 0.5376], ["Ga", 0.8373, 0.6731, 0.5325], ["Ga", 0.8116, 0.1576, 0.5381], ["N", 0.1653, 0.6573, 0.5278], ["N", 0.3347, 0.9902, 0.5292], ["N", 0.1679, 0.1713, 0.529], ["N", 0.3445, 0.5035, 0.5291], ["N", 0.5097, 0.8415, 0.5266], ["N", 0.4857, 0.3174, 0.5244], ["N", 0.6674, 0.6679, 0.5259], ["N", 0.83, 0.9994, 0.5273], ["N", 0.6654, 0.1859, 0.5246], ["N", 0.8351, 0.5054, 0.5255], ["N", 0.0043, 0.842, 0.5272], ["N", 0.9944, 0.3238, 0.5289], ["Ga", 0.1665, 0.6656, 0.4903], ["Ga", 0.3339, 0.9989, 0.4909], ["Ga", 0.1679, 0.1688, 0.4911], ["Ga", 0.3335, 0.4997, 0.4907], ["Ga", 0.5013, 0.8344, 0.4896], ["Ga", 0.4974, 0.33, 0.4882], ["Ga", 0.6653, 0.6676, 0.4883], ["Ga", 0.8333, 0.9996, 0.4898], ["Ga", 0.6662, 0.1687, 0.4882], ["Ga", 0.8341, 0.499, 0.4883], ["Ga", 0.0033, 0.8373, 0.4893], ["Ga", 0.0001, 0.3314, 0.4908], ["N", 0.0, 0.5, 0.4771], ["N", 0.1667, 0.8333, 0.4771], ["N", 0.0, 0.0, 0.4771], ["N", 0.1667, 0.3333, 0.4771], ["N", 0.3333, 0.6667, 0.4771], ["N", 0.3333, 0.1667, 0.4771], ["N", 0.5, 0.5, 0.4771], ["N", 0.6667, 0.8333, 0.4771], ["N", 0.5, 0.0, 0.4771], ["N", 0.6667, 0.3333, 0.4771], ["N", 0.8333, 0.6667, 0.4771], ["N", 0.8333, 0.1667, 0.4771], ["Ga", 0.0, 0.5, 0.4395], ["Ga", 0.1667, 0.8333, 0.4395], ["Ga", 0.0, 0.0, 0.4395], ["Ga", 0.1667, 0.3333, 0.4395], ["Ga", 0.3333, 0.6667, 0.4395], ["Ga", 0.3333, 0.1667, 0.4395], ["Ga", 0.5, 0.5, 0.4395], ["Ga", 0.6667, 0.8333, 0.4395], ["Ga", 0.5, 0.0, 0.4395], ["Ga", 0.6667, 0.3333, 0.4395], ["Ga", 0.8333, 0.6667, 0.4395], ["Ga", 0.8333, 0.1667, 0.4395], ["N", 0.1667, 0.6667, 0.4272], ["N", 0.3333, 1.0, 0.4272], ["N", 0.1667, 0.1667, 0.4272], ["N", 0.3333, 0.5, 0.4272], ["N", 0.5, 0.8333, 0.4272], ["N", 0.5, 0.3333, 0.4272], ["N", 0.6667, 0.6667, 0.4272], ["N", 0.8333, 1.0, 0.4272], ["N", 0.6667, 0.1667, 0.4272], ["N", 0.8333, 0.5, 0.4272], ["N", 0.0, 0.8333, 0.4272], ["N", 1.0, 0.3333, 0.4272], ["Ga", 0.1667, 0.6667, 0.3896], ["Ga", 0.3333, 1.0, 0.3896], ["Ga", 0.1667, 0.1667, 0.3896], ["Ga", 0.3333, 0.5, 0.3896], ["Ga", 0.5, 0.8333, 0.3896], ["Ga", 0.5, 0.3333, 0.3896], ["Ga", 0.6667, 0.6667, 0.3896], ["Ga", 0.8333, 1.0, 0.3896], ["Ga", 0.6667, 0.1667, 0.3896], ["Ga", 0.8333, 0.5, 0.3896], ["Ga", 0.0, 0.8333, 0.3896], ["Ga", 1.0, 0.3333, 0.3896], ["N", 0.0, 0.5, 0.3773], ["N", 0.1667, 0.8333, 0.3773], ["N", 0.0, 0.0, 0.3773], ["N", 0.1667, 0.3333, 0.3773], ["N", 0.3333, 0.6667, 0.3773], ["N", 0.3333, 0.1667, 0.3773], ["N", 0.5, 0.5, 0.3773], ["N", 0.6667, 0.8333, 0.3773], ["N", 0.5, 0.0, 0.3773], ["N", 0.6667, 0.3333, 0.3773], ["N", 0.8333, 0.6667, 0.3773], ["N", 0.8333, 0.1667, 0.3773], ["Ga", 0.0, 0.5, 0.3396], ["Ga", 0.1667, 0.8333, 0.3396], ["Ga", 0.0, 0.0, 0.3396], ["Ga", 0.1667, 0.3333, 0.3396], ["Ga", 0.3333, 0.6667, 0.3396], ["Ga", 0.3333, 0.1667, 0.3396], ["Ga", 0.5, 0.5, 0.3396], ["Ga", 0.6667, 0.8333, 0.3396], ["Ga", 0.5, 0.0, 0.3396], ["Ga", 0.6667, 0.3333, 0.3396], ["Ga", 0.8333, 0.6667, 0.3396], ["Ga", 0.8333, 0.1667, 0.3396], ["N", 0.1667, 0.6667, 0.3273], ["N", 0.3333, 1.0, 0.3273], ["N", 0.1667, 0.1667, 0.3273], ["N", 0.3333, 0.5, 0.3273], ["N", 0.5, 0.8333, 0.3273], ["N", 0.5, 0.3333, 0.3273], ["N", 0.6667, 0.6667, 0.3273], ["N", 0.8333, 1.0, 0.3273], ["N", 0.6667, 0.1667, 0.3273], ["N", 0.8333, 0.5, 0.3273], ["N", 0.0, 0.8333, 0.3273], ["N", 1.0, 0.3333, 0.3273], ["H", 0.3333, 1.0, 0.3077], ["H", 0.1667, 0.1667, 0.3077], ["H", 0.3333, 0.5, 0.3077], ["H", 0.5, 0.8333, 0.3077], ["H", 0.6667, 0.6667, 0.3077], ["H", 0.6667, 0.1667, 0.3077], ["H", 0.8333, 0.5, 0.3077], ["H", 0.0, 0.8333, 0.3077], ["H", 1.0, 0.3333, 0.3077], ["Ga", 0.9979, 0.5006, 0.9993], ["Ga", 0.1667, 0.8292, 0.9979], ["Ga", 0.0004, 0.0023, 0.9979], ["Ga", 0.1659, 0.3335, 0.0062], ["Ga", 0.3299, 0.6652, 0.9993], ["Ga", 0.3329, 0.1671, 0.9993], ["Ga", 0.5013, 0.5005, 0.999], ["Ga", 0.6722, 0.8338, 0.0015], ["Ga", 0.5015, 0.9965, 0.9961], ["Ga", 0.6617, 0.3313, 0.9986], ["Ga", 0.832, 0.6676, 0.0068], ["Ga", 0.8343, 0.1651, 0.0003], ["N", 0.1646, 0.6651, 0.0127], ["N", 0.333, 0.9985, 0.0106], ["N", 0.1658, 0.1655, 0.0124], ["N", 0.3348, 0.5005, 0.0123], ["N", 0.5004, 0.8305, 0.0115], ["N", 0.498, 0.3331, 0.0124], ["N", 0.6638, 0.6631, 0.0139], ["N", 0.8377, 0.0012, 0.0135], ["N", 0.6659, 0.1666, 0.0112], ["N", 0.83, 0.4978, 0.0123], ["N", 0.0021, 0.8358, 0.0114], ["N", 0.9997, 0.3359, 0.0127], ["Ga", 0.1667, 0.6669, 0.0496], ["Ga", 0.3342, 0.9997, 0.0485], ["Ga", 0.1668, 0.1648, 0.0502], ["Ga", 0.3354, 0.5021, 0.0502], ["Ga", 0.4997, 0.8339, 0.0491], ["Ga", 0.4999, 0.3333, 0.0495], ["Ga", 0.6646, 0.6662, 0.051], ["Ga", 0.8344, 0.0005, 0.0501], ["Ga", 0.6653, 0.1658, 0.0488], ["Ga", 0.8324, 0.4974, 0.0502], ["Ga", 0.0029, 0.836, 0.0499], ["Ga", 0.9983, 0.3336, 0.0504], ["N", 0.0, 0.5, 0.0622], ["N", 0.1667, 0.8333, 0.0622], ["N", 0.0, 0.0, 0.0622], ["N", 0.1667, 0.3333, 0.0622], ["N", 0.3333, 0.6667, 0.0622], ["N", 0.3333, 0.1667, 0.0622], ["N", 0.5, 0.5, 0.0622], ["N", 0.6667, 0.8333, 0.0622], ["N", 0.5, 0.0, 0.0622], ["N", 0.6667, 0.3333, 0.0622], ["N", 0.8333, 0.6667, 0.0622], ["N", 0.8333, 0.1667, 0.0622], ["Ga", 0.0, 0.5, 0.0998], ["Ga", 0.1667, 0.8333, 0.0998], ["Ga", 0.0, 0.0, 0.0998], ["Ga", 0.1667, 0.3333, 0.0998], ["Ga", 0.3333, 0.6667, 0.0998], ["Ga", 0.3333, 0.1667, 0.0998], ["Ga", 0.5, 0.5, 0.0998], ["Ga", 0.6667, 0.8333, 0.0998], ["Ga", 0.5, 0.0, 0.0998], ["Ga", 0.6667, 0.3333, 0.0998], ["Ga", 0.8333, 0.6667, 0.0998], ["Ga", 0.8333, 0.1667, 0.0998], ["N", 0.1667, 0.6667, 0.1122], ["N", 0.3333, 1.0, 0.1122], ["N", 0.1667, 0.1667, 0.1122], ["N", 0.3333, 0.5, 0.1122], ["N", 0.5, 0.8333, 0.1122], ["N", 0.5, 0.3333, 0.1122], ["N", 0.6667, 0.6667, 0.1122], ["N", 0.8333, 1.0, 0.1122], ["N", 0.6667, 0.1667, 0.1122], ["N", 0.8333, 0.5, 0.1122], ["N", 0.0, 0.8333, 0.1122], ["N", 1.0, 0.3333, 0.1122], ["Ga", 0.1667, 0.6667, 0.1498], ["Ga", 0.3333, 1.0, 0.1498], ["Ga", 0.1667, 0.1667, 0.1498], ["Ga", 0.3333, 0.5, 0.1498], ["Ga", 0.5, 0.8333, 0.1498], ["Ga", 0.5, 0.3333, 0.1498], ["Ga", 0.6667, 0.6667, 0.1498], ["Ga", 0.8333, 1.0, 0.1498], ["Ga", 0.6667, 0.1667, 0.1498], ["Ga", 0.8333, 0.5, 0.1498], ["Ga", 0.0, 0.8333, 0.1498], ["Ga", 1.0, 0.3333, 0.1498], ["N", 0.0, 0.5, 0.1621], ["N", 0.1667, 0.8333, 0.1621], ["N", 0.0, 0.0, 0.1621], ["N", 0.1667, 0.3333, 0.1621], ["N", 0.3333, 0.6667, 0.1621], ["N", 0.3333, 0.1667, 0.1621], ["N", 0.5, 0.5, 0.1621], ["N", 0.6667, 0.8333, 0.1621], ["N", 0.5, 0.0, 0.1621], ["N", 0.6667, 0.3333, 0.1621], ["N", 0.8333, 0.6667, 0.1621], ["N", 0.8333, 0.1667, 0.1621], ["Ga", 0.0, 0.5, 0.1997], ["Ga", 0.1667, 0.8333, 0.1997], ["Ga", 0.0, 0.0, 0.1997], ["Ga", 0.1667, 0.3333, 0.1997], ["Ga", 0.3333, 0.6667, 0.1997], ["Ga", 0.3333, 0.1667, 0.1997], ["Ga", 0.5, 0.5, 0.1997], ["Ga", 0.6667, 0.8333, 0.1997], ["Ga", 0.5, 0.0, 0.1997], ["Ga", 0.6667, 0.3333, 0.1997], ["Ga", 0.8333, 0.6667, 0.1997], ["Ga", 0.8333, 0.1667, 0.1997], ["N", 0.1667, 0.6667, 0.212], ["N", 0.3333, 1.0, 0.212], ["N", 0.1667, 0.1667, 0.212], ["N", 0.3333, 0.5, 0.212], ["N", 0.5, 0.8333, 0.212], ["N", 0.5, 0.3333, 0.212], ["N", 0.6667, 0.6667, 0.212], ["N", 0.8333, 1.0, 0.212], ["N", 0.6667, 0.1667, 0.212], ["N", 0.8333, 0.5, 0.212], ["N", 0.0, 0.8333, 0.212], ["N", 1.0, 0.3333, 0.212], ["H", 0.3333, 1.0, 0.2316], ["H", 0.1667, 0.1667, 0.2316], ["H", 0.3333, 0.5, 0.2316], ["H", 0.5, 0.8333, 0.2316], ["H", 0.6667, 0.6667, 0.2316], ["H", 0.6667, 0.1667, 0.2316], ["H", 0.8333, 0.5, 0.2316], ["H", 0.0, 0.8333, 0.2316], ["H", 1.0, 0.3333, 0.2316], ["O", 0.9353, 0.4555, 0.5735], ["O", 0.3331, 0.8857, 0.628], ["Sr", 0.3138, 0.9068, 0.8737], ["O", 0.158, 0.5355, 0.7302], ["O", 0.8575, 0.1578, 0.9663], ["O", 0.4482, 0.3086, 0.9172], ["Ga", 0.7839, 0.4456, 0.795], ["O", 0.8055, 0.3431, 0.7668], ["O", 0.6491, 0.3427, 0.9635], ["Sr", 0.6639, 0.3716, 0.6615], ["Ga", 0.4371, 0.7013, 0.861], ["O", 0.8671, 0.6727, 0.8954], ["Sr", 0.8914, 0.8378, 0.7745], ["O", 0.6137, 0.153, 0.6786], ["O", 0.3321, 0.4582, 0.6926], ["Ga", 0.5597, 0.8709, 0.7671], ["Ga", 0.8356, 0.9071, 0.5967], ["Sr", 0.7114, 0.7291, 0.6523], ["Ga", 0.1528, 0.642, 0.9507], ["Sr", 0.4658, 0.7173, 0.7036], ["Sr", 0.7393, 0.9901, 0.8766], ["Sr", 0.5256, 0.2739, 0.6023], ["O", 0.9497, 0.2496, 0.6928], ["O", 0.75, 0.3318, 0.62], ["Sr", 0.9786, 0.5719, 0.7508], ["O", 0.6225, 0.455, 0.5654], ["O", 0.9896, 0.0168, 0.5762], ["O", 0.3106, 0.7645, 0.6796], ["Sr", 0.3373, 0.4323, 0.648], ["Sr", 0.1468, 0.7909, 0.811], ["O", 0.4262, 0.72, 0.8974], ["Sr", 0.8536, 0.1361, 0.7759], ["O", 0.1891, 0.3921, 0.5784], ["O", 0.365, 0.0069, 0.8318], ["O", 0.687, 0.8755, 0.6837], ["O", 0.6374, 0.03, 0.7455], ["Sr", 0.8376, 0.5715, 0.9357], ["O", 0.5131, 0.5109, 0.964], ["Ga", 0.8299, 0.2491, 0.8319], ["Ga", 0.0029, 0.844, 0.8825], ["O", 0.0717, 0.7741, 0.8565], ["O", 0.787, 0.0102, 0.6179], ["O", 0.5601, 0.4775, 0.6243], ["Ga", 0.2645, 0.5758, 0.7603], ["O", 0.3321, 0.1343, 0.5763], ["Sr", 0.8233, 0.5657, 0.5982], ["O", 0.2766, 0.4189, 0.7704], ["O", 0.8946, 0.9037, 0.8642], ["O", 0.1549, 0.983, 0.9009], ["Sr", 0.1434, 0.3104, 0.7221], ["Sr", 0.0651, 0.0753, 0.8343], ["O", 0.8357, 0.4219, 0.828], ["Ga", 0.5819, 0.2834, 0.8961], ["Sr", 0.0796, 0.5229, 0.6851], ["Sr", 0.4729, 0.5728, 0.5917], ["Sr", 0.753, 0.6405, 0.8522], ["O", 0.4422, 0.9057, 0.7879], ["Ga", 0.4914, 0.3467, 0.951], ["O", 0.1563, 0.8043, 0.963], ["Ga", 0.5024, 0.971, 0.8207], ["O", 0.2384, 0.5787, 0.8613], ["O", 0.7583, 0.3753, 0.9103], ["Ga", 0.3216, 0.728, 0.6455], ["Sr", 0.1623, 0.182, 0.9262], ["O", 0.2816, 0.2875, 0.8347], ["Ga", 0.2403, 0.566, 0.8985], ["Sr", 0.3809, 0.4017, 0.8751], ["Sr", 0.8809, 0.247, 0.5978], ["Sr", 0.5435, 0.5191, 0.7585], ["Sr", 0.7042, 0.1731, 0.9353], ["O", 0.8834, 0.7951, 0.6147], ["O", 0.5298, 0.6147, 0.8525], ["O", 0.8959, 0.7649, 0.6827], ["Sr", 0.3749, 0.0133, 0.6732], ["O", 0.0134, 0.0209, 0.9626], ["O", 0.5061, 0.0932, 0.9018], ["O", 0.1386, 0.6342, 0.9154], ["O", 0.5153, 0.8807, 0.8497], ["Sr", 0.2262, 0.179, 0.7705], ["O", 0.2128, 0.3972, 0.9075], ["Ga", 0.4354, 0.3667, 0.6986], ["O", 0.5878, 0.3799, 0.8675], ["O", 0.6638, 0.1379, 0.8128], ["Sr", 0.8704, 0.9233, 0.7121], ["O", 0.7168, 0.8257, 0.9683], ["O", 0.5911, 0.38, 0.7899], ["O", 0.6772, 0.7971, 0.5756], ["O", 0.1677, 0.6083, 0.7851], ["O", 0.8926, 0.6349, 0.7903], ["O", 0.464, 0.6966, 0.632], ["O", 0.3061, 0.6421, 0.9645], ["O", 0.4089, 0.2969, 0.7317], ["Sr", 0.7735, 0.089, 0.6623], ["Sr", 0.9309, 0.4877, 0.8751], ["Sr", 0.5389, 0.9053, 0.6021], ["O", 0.6732, 0.0763, 0.5669], ["Sr", 0.5234, 0.7618, 0.9397], ["O", 0.379, 0.7175, 0.5738], ["O", 0.6132, 0.5231, 0.6904], ["O", 0.9711, 0.229, 0.8161], ["O", 0.3944, 0.2511, 0.6696], ["O", 0.4538, 0.6982, 0.7509], ["Sr", 0.4838, 0.258, 0.8295], ["Ga", 0.7974, 0.6165, 0.7042], ["Ga", 0.8405, 0.9935, 0.9525], ["O", 0.3315, 0.1884, 0.9642], ["Sr", 0.1978, 0.4419, 0.8166], ["O", 0.8553, 0.4854, 0.7038], ["O", 0.9856, 0.5077, 0.9646], ["O", 0.8416, 0.2302, 0.8661], ["O", 0.1003, 0.768, 0.5746], ["Sr", 0.7569, 0.2365, 0.7166], ["O", 0.5055, 0.9825, 0.9616], ["O", 0.1053, 0.9779, 0.7964], ["Sr", 0.1621, 0.5977, 0.5946], ["O", 0.7104, 0.8813, 0.7831], ["Sr", 0.5544, 0.1576, 0.7702], ["Sr", 0.1466, 0.9462, 0.6027], ["Sr", 0.3241, 0.9996, 0.936], ["O", 0.0106, 0.089, 0.7474], ["O", 0.7587, 0.9821, 0.9221], ["O", 0.1713, 0.5462, 0.6398], ["O", 0.794, 0.6874, 0.7363]]}, "definitions": "The barrier for holes is the channel's valence edge less the insulator's, and that for electrons is the insulator's conduction edge less the channel's. By our own rule, the glass's valence edge passes over one filled level for every 20 anions, which in oxides usually puts it 0.2 to 0.7 eV under the highest, and with nitrogen can put it further. Its conduction edge passes over up to as many empty levels that are spread over fewer than ten atoms.", "run_times": ["r²SCAN and HSE06 on the channel's crystal (4 atoms): 11 s on 16 vCPUs (Intel Xeon).", "melt, quench and vibrations of the glass with PET-MAD, 6 runs (101 atoms): 929 to 975 s each on 4 vCPUs (Intel Xeon).", "r²SCAN relaxation of the glass in the DFT code, 6 runs (101 atoms): 271 to 948 s each on 16 vCPUs (Intel Xeon).", "levels of the glass in the DFT code, once with HSE06 and twice with dielectric-dependent PBE0, 6 runs (101 atoms): 390 to 1,043 s each on 16 vCPUs (Intel Xeon).", "melt and quench of the insulator on the channel with PET-MAD, 10 runs (291 atoms): 673 to 2,054 s each on 16 vCPUs (AMD EPYC, Intel Xeon).", "r²SCAN relaxation of the stack in the DFT code, 10 runs (381 atoms): 412 to 1,429 s each on 16 vCPUs (AMD EPYC, Intel Xeon)."]}